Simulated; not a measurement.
{"material": "amorphous C₉₁H₉ at 3.464 g/cm³", "family": "covalent amorphous films", "design": {"base": "C", "second": "H", "second_percent": 9, "third": null, "third_percent": 0, "fourth": null, "fourth_percent": 0, "packing": 105}, "nominal_atomic_percent": {"C": 91.0, "H": 9.0}, "method": "Learned potentials (NEPs) cooled 6 melts of about 110 atoms (starting temperature 4000 K) at 35 to 140 K/ps, at the design's density. Of several coolings of each, the amorphous one of lowest energy was annealed by the learned potential PET-MAD. The amorphous ones were 6 from NEP89. r²SCAN+rVV10 then relaxed each glass's atoms at 0 K. Springs hindered gas molecules from forming while it was hot, and where there is Si they also hinder any O from bonding to C or H. The density is an input. So fast a quench leaves far more dangling bonds than a real film has, and the composition may really crystallise or unmix. VASP then calculated the cells in r²SCAN+rVV10 at one k-point, without spin. A cell counts as relaxed if no force is over 0.15 eV/Å. A learned potential proposes how the ions follow a strain or a field, and directions in which it slides are pinned. That can leave one cell's modulus a fifth too high. The moduli are Voigt's averages, an upper bound. Neighbours are counted within 0.4 Å of the sum of their covalent radii but not across four-membered rings, and their means are over the atoms other than hydrogen. The mean bond length averages each kind of bond's median, and leaves out bonds to hydrogen. The formation energy is from the elements' crystals and molecules, whose runs had their own cutoff and k-meshes, with no correction. The electrons' responses are plain r²SCAN's. The spectrum is of independent electrons on a finer mesh, with the empty bands raised by HSE06's shift. The index is at 633 nm, from ε∞ in a finite field, with that spectrum's dispersion. A defect's absorption can pull a cell's index below √ε∞.", "check_against_measurements": {"summary": "Against measurements on deposited films, at their measured densities, this method's mean error, and its root-mean-square error in a change, were: Young's modulus 15% high and 31% (9 cases, and 4 with no value); index 31% high and 76% (10 cases, and 7 with no value); dielectric constant κ 4% low and 23% (13 cases, and 1 with no value). Over amorphous materials of all sorts, they were 1% high and 2% for 50 bond lengths, and 1% high and 13% for 53 coordination numbers. The index did no better than predicting no change. No formation energy or thermal conductivity was compared.", "properties": {"Young's modulus": {"bar": "missed, with an error in a change of 31%, against a bar of 22% and 143% for predicting no change", "least_change_taken_as_resolved": "37%"}, "dielectric constant κ": {"bar": "missed, with an error in a change of 23%, against a bar of 15% and 40% for predicting no change", "least_change_taken_as_resolved": "27%"}, "mean bond length": {"bar": "missed, with an error in a change of 2.7% among films, against a bar of 2% and 22% for predicting no change", "least_change_taken_as_resolved": "4%"}, "mean coordination number": {"bar": "missed, with an error in a change of 13% (15% among films), against a bar of 10% and 69% for predicting no change", "least_change_taken_as_resolved": "17%"}}, "failed": {"refractive index": "an error in a change of 76%, against a bar of 3.5% and 18% for predicting no change"}}, "density_g_per_cm3": {"mean": 3.464, "standard_error": 0.0, "cells": 6}, "youngs_modulus_gpa": {"mean": 980.042, "standard_error": 15.548, "cells": 6}, "mean_coordination": {"mean": 3.898, "standard_error": 0.016, "cells": 6}, "mean_bond_length_angstrom": {"mean": 1.502, "standard_error": 0.003, "cells": 6}, "formation_energy_ev_per_atom": {"mean": 0.581, "standard_error": 0.009, "cells": 6}, "pressure_gpa": {"mean": 43.599, "standard_error": 2.342, "cells": 6}, "reuss_lower_bound_on_youngs_modulus_gpa": 968.612, "neighbours": {"C": {"C": {"number": 3.796, "median_distance_angstrom": 1.502}, "H": {"number": 0.102, "median_distance_angstrom": 1.066}}, "H": {"C": {"number": 1.017, "median_distance_angstrom": 1.066}}}, "notes_on_the_results": {"remarks": ["Cell 1 gave no response to a field. Its gap in r²SCAN is under 0.25 eV, which is too narrow for a finite field.", "Cell 3 gave no response to a field. Its ε∞ was very uneven or far too large, as a level in the gap can make it, and is left out.", "Cell 4 gave no response to a field. Its ε∞ was very uneven or far too large, as a level in the gap can make it, and is left out.", "HSE06's highest filled and lowest empty levels at Γ, which may be a defect's, lie 0.32, 2.86, 1.32, 0.82 eV apart in the cells. It puts the six levels on each side of the gap 0.93 eV further apart, on average, than r²SCAN does."]}, "run_times": ["melt and quenches on learned NEPs in LAMMPS, and an anneal on PET-MAD-S 1.6, 6 runs (108 to 110 atoms): 6,392 to 7,489 s each on 4 vCPUs (AMD EPYC).", "r²SCAN+rVV10 relaxation in VASP, 6 runs (108 to 110 atoms): 338 to 1,140 s each on 16 vCPUs (AMD EPYC).", "r²SCAN response to a field in VASP, with no result: 229 s on 16 vCPUs (AMD EPYC).", "r²SCAN+rVV10 elastic constants in VASP, 6 runs (108 to 110 atoms): 714 to 1,072 s each on 16 vCPUs (AMD EPYC, Intel Xeon).", "HSE06 levels in VASP, 4 runs (108 to 110 atoms): 62 to 284 s each on 16 vCPUs (AMD EPYC, Intel Xeon).", "r²SCAN optical spectrum in VASP, 4 runs (108 to 110 atoms): 209 to 346 s each on 16 vCPUs (AMD EPYC, Intel Xeon).", "r²SCAN response to a field in VASP, 3 runs (109 to 110 atoms): 272 to 1,125 s each on 16 vCPUs (AMD EPYC, Intel Xeon).", "r²SCAN+rVV10 force constants in VASP, 2 runs (109 to 110 atoms): 323 to 748 s each on 16 vCPUs (AMD EPYC, Intel Xeon).", "r²SCAN+rVV10 force constants in VASP, with no result: 341 s on 16 vCPUs (AMD EPYC)."]}